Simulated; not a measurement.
{"formula": "BaMg(CO3)2", "space_group": "R-3", "property": "point defect", "of": {"defect": "interstitial O"}, "method": {"name": "HSE06 supercell at one k-point, with the atoms held where r²SCAN left them after a search in PBEsol, and corrected for its size", "program": "VASP 6.6.1, with our DFT code for the band gap and the permittivities, and pydefect 0.10.1 for the correction"}, "notes": ["Charges from 0 to −2 were calculated, in a supercell of 60 atoms whose images lie 9.5 Å apart. There, at one mean-value k-point, away from Γ, VASP relaxed nine defect structures with PBEsol, and then, with r²SCAN, the best at each charge that the defect held. A relaxation stops, often at its first step in the second functional, once it is predicted to gain under 4 meV more in the first or 8 meV in the second, and that gain is counted. One that runs out of steps may have up to 50 meV left. The size correction (after Kumagai and Oba) uses a static permittivity of 9.2 to 12.8 by axis.", "Only its likeliest places were calculated, so a lower one may have been missed. Only the nearest neighbours are listed, so longer bonds may be left out.", "The remaining notes are on the crystal's structure and ground state.", "The gap in r²SCAN is typically 20 to 30% too narrow, by our tests."], "caution": "Some of these results are doubtful; see the notes after them.", "values": {"host_band_gap_eV": 6.25, "stable_charges": [0, -2], "further_charges_may_be_stable": true, "transition_levels": [{"charges": "0/-2", "above_valence_band_eV": 2.67, "below_conduction_band_eV": 3.59}]}, "structure": {"cell": {"a": 5.031, "c": 16.669}, "sites": [["Ba", "3a", 0, 0, 0], ["Mg", "3b", 0, 0, 0.5], ["C", "6c", 0, 0, 0.2395], ["O", "18f", 0.0408, 0.4908, 0.9083]], "relaxed_in": "r²SCAN", "starting_structure": "a calculated one from the Alexandria database"}, "ground_state": {"method": "r²SCAN", "program": "our DFT code", "energy_above_hull_meV_per_atom": 2, "magnetic_order": "none"}, "notes_on_the_results": {"notes": ["VASP then ran HSE06 on three of the defect's structures and on the perfect cell, with the atoms held. Those are the states that were stable in r²SCAN or might become so, and the hybrid hasn't tested any other charge. The valence-band top is the perfect cell's highest level, moved by r²SCAN's step from its k-point to the true top, and the gap of 6.3 eV is HSE06's by our DFT code.", "As the Fermi level rises through the gap, the defect's charge goes from 0 to −2. (0/−2) lies 2.67 eV above the valence-band top and 3.59 eV below the conduction-band bottom. It takes more than one electron at once (negative U), and there the charge −1 lies 0.15 eV higher. No positive state was found to be stable in the gap.", "Counting from the valence-band top, the study from r²SCAN's energies, in the same gap, has (0/−2) at 2.61 eV.", "At a charge of −2, it has 1 C at 1.35 Å and 1 Mg at 2.08 Å. At a charge of 0, it has 1 C at 1.34 Å and 1 O at 1.44 Å, and 2 O atoms have moved 0.6 to 0.8 Å away from it.", "No run was made at a positive charge, since the search stops where PBEsol shows no level of the defect's own for more holes, so such a state isn't ruled out.", "HSE06 often makes so wide a gap too narrow, by a few tenths of an eV or, in the widest, by over 2 eV, so levels may lie further from one edge or both than is given, and one just inside the true gap may be missed.", "Another form of this crystal is 1 meV per atom lower, so this one may be unstable to a distortion that this supercell can't hold."], "on_the_method": {"known_error": "This sort of defect wasn't checked systematically, but donors' levels deeper than 0.1 eV were 0.3 eV from measured ones on average, and anion vacancies' 0.5 eV."}}, "run_times": {"this_property": ["Our DFT code, r²SCAN single point, 2 runs (10 atoms): 4 s (81 k-points) and 7 s (320 k-points) on 4 vCPUs (Intel Xeon).", "Our DFT code, HSE06 single point (10 atoms, 50 k-points): 8 s on 16 vCPUs (AMD EPYC).", "Our DFT code, r²SCAN single point with band energies (10 atoms, 196 k-points, bands at 4 k-points): 7 s on 4 vCPUs (Intel Xeon).", "Our DFT code, r²SCAN DFPT Γ-point phonons, permittivity and Born charges with their ground state (10 atoms, 81 k-points, further k-points of its own for the field's response): 10 s on 16 vCPUs (AMD EPYC).", "pydefect, finite-size charge corrections, 8 runs: 2 to 3 s each on 4 vCPUs, summing to 19 s.", "Its runs, timed or not, include those on the perfect crystal, and the semilocal search for the defect's structures."]}}